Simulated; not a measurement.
{"formula": "C11H6ClMnO4S", "space_group": "P-1", "property": "effective masses", "method": {"name": "r²SCAN+rVV10 without spin–orbit coupling or phonons, as the bare bands' conductivity masses, averaged over each edge's carriers at 300 K", "program": "The DFT code and BoltzTraP2 26.3.1"}, "notes": ["A carrier's mass is the harmonic mean over directions.", "The distance to the next band is the least at one k-point, among the states within 0.1 eV of the edge.", "A density-of-states mass gives the effective density of states at 300 K, and can lie under the conductivity mass where a band isn't parabolic.", "Values are capped at 50 mₑ. A heavier mass is only rough, and the interpolation's noise can make it far too light.", "Coordinates of k are in the reciprocal axes of the conventional cell.", "The remaining notes are on the crystal's structure and ground state.", "In a crystal of molecules, the gap in r²SCAN+rVV10 was typically 35 to 45% narrower than by G₀W₀ in our tests."], "caution": "Some of these results are doubtful; see the notes after them.", "structure": {"cell": {"a": 6.853, "b": 9.144, "c": 10.106, "alpha": 99.23, "beta": 107.77, "gamma": 92.97}, "sites": [["Mn", "2i", 0.1831, 0.1653, 0.0597], ["H", "2i", 0.1263, 0.9289, 0.297], ["H", "2i", 0.1305, 0.0717, 0.7009], ["H", "2i", 0.1447, 0.5954, 0.4238], ["H", "2i", 0.2441, 0.8091, 0.6236], ["H", "2i", 0.3854, 0.0985, 0.4751], ["H", "2i", 0.4858, 0.3132, 0.6744], ["C", "2i", 0.0003, 0.9976, 0.2932], ["C", "2i", 0.0074, 0.7331, 0.0522], ["C", "2i", 0.0299, 0.6628, 0.447], ["C", "2i", 0.0633, 0.1293, 0.4115], ["C", "2i", 0.0842, 0.7829, 0.5585], ["C", "2i", 0.1759, 0.3704, 0.6357], ["C", "2i", 0.2478, 0.3206, 0.205], ["C", "2i", 0.2686, 0.1659, 0.4958], ["C", "2i", 0.3267, 0.2861, 0.6082], ["C", "2i", 0.3577, 0.0569, 0.17], ["C", "2i", 0.3789, 0.2304, 0.9925], ["O", "2i", 0.1202, 0.6674, 0.1216], ["O", "2i", 0.2962, 0.42, 0.2974], ["O", "2i", 0.4657, 0.9911, 0.2432], ["O", "2i", 0.5046, 0.2699, 0.9491], ["S", "2i", 0.0945, 0.9451, 0.8796], ["Cl", "2i", 0.2442, 0.5192, 0.777]], "relaxed_in": "r²SCAN+rVV10", "starting_structure": "a measured one from the Crystallography Open Database"}, "values": {"electron_mass_mₑ": 13, "electron_masses_by_direction_mₑ": {"at 9° from a": 6.0, "at 12° from the normal to the ab plane": 16, "at 3° from the normal to the ac plane": "over 50"}, "electron_density_of_states_mass_mₑ": 9.1, "effective_density_of_conduction_states_at_300_K_per_cm3": 6.9e+20, "conduction_bottom_at": "zone-boundary point k = (0.5, 0, 0)", "distance_to_the_next_conduction_band_eV": 0.35, "hole_mass_mₑ": "over 50", "hole_masses_by_direction_mₑ": {"at 15° from [111]": 48, "at 19° from [10−1]": "over 50", "at 14° from [1−11]": "over 50"}, "hole_density_of_states_mass_mₑ": 19, "effective_density_of_valence_states_at_300_K_per_cm3": 2.1e+21, "valence_top_at": "zone-boundary point k = (0.5, 0, 0)", "distance_to_the_next_valence_band_eV": 0.02}, "ground_state": {"method": "r²SCAN+rVV10", "program": "dft", "energy_above_hull_meV_per_atom": 314, "magnetic_order": "none"}, "notes_on_the_results": {"notes": ["Electrons, whose edge lies at the zone-boundary point k = (0.5, 0, 0): 5.96 mₑ at 9° from a, 15.7 at 12° from the normal to the ab plane and 210 at 3° from the normal to the ac plane, with a harmonic mean of 12.7. Their density-of-states mass, with all bands and valleys, is 9.13 mₑ. At the edge's own wavevector, the next band lies 0.60 eV higher. Among the states within 0.1 eV of the edge, that vertical distance falls to about 0.35 eV.", "Holes, whose edge lies at the zone-boundary point k = (0.5, 0, 0): 47.7 mₑ at 15° from [111], 66 at 19° from [10−1] and 310 at 14° from [1−11], with a harmonic mean of 76. Their density-of-states mass, with all bands and valleys, is 19.2 mₑ. At the edge's own wavevector, the next band lies 0.04 eV lower. Among the states within 0.1 eV of the edge, that vertical distance falls to about 0.02 eV.", "HSE06 puts the conduction bottom at zone-boundary point k = (0.5, −0.5, 0), so the electrons' masses may differ from these.", "HSE06 puts the valence top at zone-boundary point k = (0.5, −0.5, 0), so the holes' masses may differ from these."], "on_the_method": {"known_error": "We have no test on crystals of molecules or on bands as narrow as its electrons' and holes', whose masses depend strongly on the functional, and whose real carriers often hop as small polarons."}}, "run_times": {"this_property": ["r²SCAN+rVV10 single point with band energies, 4 runs (48 atoms, 16 k-points): from 30 s (bands at 50 k-points) to 87 s (bands at 320 k-points) on 16 vCPUs, summing to 3.8 min.", "BoltzTraP2, band interpolation and Boltzmann transport (48 atoms, 7 bands, 305 irreducible k-points): 2 s on 4 vCPUs (AMD EPYC).", "Together these used 61 vCPU-minutes."]}}